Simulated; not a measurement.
{"material": "A free film of α (corundum, R-3c) Ga2O3 with (10-10) faces, 10 layers of cations thick, at its crystal's own lattice, with 7 × (H2O taken up) on each face of the cell", "series": ["A free film of α (corundum, R-3c) Ga2O3 with (10-10) faces, 10 layers of cations thick, at its crystal's own lattice, with both faces ended alike. What changes is the ending.", "A free film of α (corundum, R-3c) Ga2O3 with (10-10) faces, 10 layers of cations thick, at its crystal's own lattice, with n × (H2O taken up) on each face of the cell. What changes is the number n."], "method": "Plane-wave PAW DFT in VASP 6.6.1, with static nuclei and a 600 eV cutoff, on a neutral periodic film of Ga40O74H28 with 14 Å of vacuum and a dipole correction. It was cut from the crystal's r²SCAN+rVV10 structure (indexed on a cell of 4.991, 4.991 and 13.437 Å at 90.0°, 90.0° and 120.0°), with a face of 4.991 × 13.437 Å at 90.0°. Energies are on a 3×1 k-mesh that is shifted off Γ. There is no vibrational energy, substrate or electrode. The learned potential PET-MAD, with an electrostatic term of ours, relaxed 1673 arrangements of a face on 3 cuts of the crystal, with the inside held, and then 96 whole films. With its steps, r²SCAN+rVV10 relaxed 10 structures, and this is the lowest that keeps the phase. The others ended +0.01, +0.16, +0.18, +0.23, +0.32, +0.36, +0.36, +0.36 and +0.36 eV from it. No larger cell was searched, and no other phase unless the film fell into it. Every atom was free, with no symmetry. The other functionals' values are single points on that structure and on its crystal's. By our own marks, a film keeps its phase if at most a twentieth of its middle layers' bonds break, as few are new, and as vectors they lie within 0.35 Å of the crystal's on average. A bond that moves by over 1.2 Å counts as broken.", "known_errors": ["r²SCAN+rVV10's adsorption energies of water, with no vibrations, against 10 heats measured on oxides' powders: 39% off on average (our mark is 25%), and 10 are too large in size; the changes between them are 59% off (mark 50%), and 26 of 33 go the right way. This missed our marks.", "r²SCAN+rVV10's adsorption energies of water and ammonia, with no vibrations, against 6 from thermal desorption off single faces of TiO2 and MgO: 24% off on average (our mark is 25%), and 5 are too large in size; the changes between them are 40% off (mark 50%), and 6 of 6 go the right way. This met our marks.", "r²SCAN+rVV10's surface energies with water, against 7 measured on powders: 62% off on average (our mark is 25%), and 0 are too large in size; the changes between them are 92% off (mark 50%), and 13 of 17 go the right way. This missed our marks.", "The crystals' ionisation energies in HSE06, one-shot or self-consistent, against 9 from photoemission on oxides and GaN: 7% off on average (our mark is 10%), and 3 are too large in size; the changes between them are 71% off (mark 50%), and 24 of 27 go the right way. This missed our marks.", "A search with twice the effort, from another seed, found a lower form, by over 0.02 J/m², in 3 of 34 films with an ending or moved ions that keep their phase. The largest gain was 0.09 J/m², or 8% of their mean surface energy.", "The records give the forms so found, but a film with no such start may have missed as much.", "With hydrogen on the faces, the levels depend on which of several nearly tied arrangements is lowest. In 33 of our first 94 watered films with several forms, those within 0.1 eV of each other differed by over 0.5 eV in the vacuum's step, and by up to 1.9 eV, or 30% of an ionisation energy.", "In PBEsol, Quantum ESPRESSO's energies for each area differ from VASP's by 1.1% on average, in 82 of our bare films.", "On average over the 11 of our bare Ga2O3 films that had both, one-shot HSE06 differs from self-consistent HSE06 by 0.3% in the energy for each area, +0.09 eV (+1.2%) in the ionisation energy and +0.02 eV (+0.5%) in the gap."], "doubts": ["It was cut through a plane of cations, which left at least one face grooved or stepped, with its outer plane only partly filled. Its layers here are equal groups of cations in order of their heights as cut, and one may span two planes.", "Some of these results are doubtful; see the notes after them."], "thickness_at_the_crystal's_density_nm": 1.44, "r²SCAN+rVV10_phase": "Of the 144 bonds that its middle has as cut, it has broken 0, and it has made 0 new. As vectors they lie 0.04 Å from the crystal's. The coordination there is 5.7. So it keeps its phase.", "energies": {"about": "The film's energy over that of its crystal and the gases, for the area of its two faces, so it's their mean. The cell takes up 14 H2O, as free molecules at 0 K.", "surface_energy_J_per_m2": {"r²SCAN+rVV10": -0.523, "r²SCAN": -0.543, "PBEsol": -0.622, "LDA": -1.049}, "the_compound's_usual_phase": "β (C2/m)", "the_film's_energy_over_that_phase's_crystal_and_the_gases_meV_per_cation": {"r²SCAN+rVV10": -110.8, "r²SCAN": -85.1, "PBEsol": -105.5, "LDA": -225.8}, "its_own_crystal's_part_of_that_meV_per_cation": {"r²SCAN+rVV10": -1.3, "r²SCAN": 28.6, "PBEsol": 24.7, "LDA": -6.1}, "coverage": "10.44 × (H2O taken up) per nm²", "energy_of_the_change_from_the_bare_film_eV": {"for": "each (H2O taken up)", "r²SCAN+rVV10": -1.527, "r²SCAN": -1.382, "PBEsol": -1.328, "LDA": -1.74, "methods_agree_on_the_sign": "yes"}}, "r²SCAN+rVV10_stress": {"about": "The film's stress beyond its crystal's, as the mean of its two faces. It's positive where a face would shrink, and x is along the cell's first axis.", "surface_stress_N_per_m": {"xx": 0.34, "yy": -2.16, "xy": 0.2}}, "levels_eV": {"the_top's_vacuum_over_the_bottom's": {"r²SCAN+rVV10": 0.0, "r²SCAN": 0.0, "PBEsol": 0.0, "LDA": 0.0}}, "r²SCAN+rVV10_structure": {"about": "Coordinations are Hoppe's effective ones, with their weighted bond lengths. An anion's charge is Bader's, with its hydrogens'. A face's anions are those down to 1.2 Å under its outer layer of cations.", "space_group_within_0.05_A": "P-1", "its_cut_leaves_two_like_faces": true, "the_crystal": {"coordination": 5.7, "bond_A": 1.984, "bader_charge_e": 1.97, "anions": ["6 O on 4 cations at 2.00 Å, -1.32 e"]}, "layers_of_cations_from_the_top": {"coordination": [5.6, 5.7, 5.7, 5.7, 5.7, 5.7, 5.7, 5.7, 5.7, 5.6], "bond_A": [1.974, 1.974, 1.98, 1.984, 1.982, 1.982, 1.984, 1.98, 1.974, 1.974], "bader_charge_e": [1.99, 1.98, 1.98, 1.97, 1.98, 1.98, 1.97, 1.98, 1.98, 1.99]}, "each_face's_anions_and_any_foreign_ones_inside": {"top": ["1 O on 3 cations at 1.92 Å, -1.30 e", "3 O on 4 cations at 2.02 Å, -1.32 e", "3 OH on 1 cation at 1.90 Å, -0.67 e", "4 OH on 2 cations at 1.96 Å, -0.67 e", "3 OH on 3 cations at 2.07 Å, -0.66 e", "1 OH2 on 0 cations, -0.02 e", "1 OH2 on 1 cation at 1.99 Å, +0.03 e"], "bottom": ["1 O on 3 cations at 1.92 Å, -1.30 e", "3 O on 4 cations at 2.02 Å, -1.32 e", "3 OH on 1 cation at 1.90 Å, -0.67 e", "4 OH on 2 cations at 1.96 Å, -0.67 e", "3 OH on 3 cations at 2.07 Å, -0.66 e", "1 OH2 on 0 cations, -0.02 e", "1 OH2 on 1 cation at 1.99 Å, +0.03 e"]}, "cell_A": [[4.991, 0.0, 0.0], [0.0, 13.437, 0.0], [0.0, 0.0, 36.8]], "fractional_positions": {"H": "0.6940 0.6149 0.8103; 0.7295 0.6571 0.7711; 0.7091 0.4252 0.7572; 0.4337 0.5733 0.7537; 0.6490 0.8055 0.7397; 0.0414 0.7421 0.7178; 0.9575 0.5804 0.7152; 0.8053 0.2742 0.7148; 0.0544 0.4101 0.7132; 0.9458 0.9197 0.7127; 0.0878 0.1487 0.7014; 0.3627 0.0929 0.6877; 0.4336 0.9203 0.6760; 0.7095 0.1528 0.6757; 0.2906 0.8474 0.3244; 0.5665 0.0799 0.3240; 0.6376 0.9073 0.3124; 0.9125 0.8515 0.2987; 0.0543 0.0805 0.2873; 0.9458 0.5901 0.2868; 0.1949 0.7260 0.2853; 0.0426 0.4198 0.2848; 0.9587 0.2582 0.2822; 0.3509 0.1948 0.2603; 0.5664 0.4270 0.2464; 0.2914 0.5750 0.2428; 0.2712 0.3433 0.2288; 0.3100 0.3854 0.1897", "O": "0.7183 0.5948 0.7855; 0.7097 0.7384 0.7358; 0.7190 0.3953 0.7335; 0.3557 0.5712 0.7294; 0.1822 0.7586 0.7000; 0.1795 0.0814 0.6968; 0.8833 0.2307 0.6963; 0.8309 0.5783 0.6950; 0.1716 0.4119 0.6916; 0.8434 0.9162 0.6905; 0.6555 0.0921 0.6610; 0.3650 0.5805 0.6608; 0.7120 0.4151 0.6570; 0.3116 0.9168 0.6554; 0.6542 0.7469 0.6548; 0.3495 0.2541 0.6497; 0.8507 0.9147 0.6214; 0.1575 0.4202 0.6199; 0.1993 0.7495 0.6187; 0.8064 0.2519 0.6161; 0.1486 0.0809 0.6148; 0.8537 0.5842 0.6139; 0.6544 0.7498 0.5824; 0.3448 0.2487 0.5797; 0.6929 0.0833 0.5792; 0.3072 0.5848 0.5784; 0.3482 0.9159 0.5750; 0.6507 0.4170 0.5746; 0.8501 0.5835 0.5429; 0.1489 0.0824 0.5426; 0.8034 0.9170 0.5396; 0.1964 0.4173 0.5384; 0.1533 0.7505 0.5363; 0.8467 0.2496 0.5347; 0.3496 0.9171 0.5037; 0.6509 0.4165 0.5033; 0.6991 0.7503 0.5008; 0.3011 0.2499 0.4993; 0.3493 0.5837 0.4967; 0.6507 0.0831 0.4964; 0.1536 0.7505 0.4653; 0.8469 0.2497 0.4637; 0.8038 0.5829 0.4616; 0.1968 0.0832 0.4604; 0.8514 0.9178 0.4575; 0.1502 0.4166 0.4571; 0.3496 0.5832 0.4254; 0.6520 0.0843 0.4250; 0.6929 0.4153 0.4216; 0.3073 0.9169 0.4208; 0.6555 0.7515 0.4203; 0.3457 0.2503 0.4177; 0.1465 0.4160 0.3861; 0.8516 0.9193 0.3852; 0.1939 0.7483 0.3840; 0.8009 0.2507 0.3813; 0.8428 0.5800 0.3802; 0.1495 0.0855 0.3786; 0.6509 0.7461 0.3503; 0.3459 0.2533 0.3452; 0.6886 0.0834 0.3446; 0.2882 0.5851 0.3430; 0.6352 0.4197 0.3392; 0.3447 0.9081 0.3391; 0.1568 0.0840 0.3095; 0.8287 0.5883 0.3084; 0.1693 0.4219 0.3050; 0.1169 0.7695 0.3037; 0.8208 0.9188 0.3032; 0.8179 0.2417 0.3000; 0.6445 0.4291 0.2706; 0.2811 0.6049 0.2666; 0.2904 0.2619 0.2642; 0.2830 0.4056 0.2144", "Ga": "0.5254 0.4672 0.6985; 0.5021 0.6795 0.6977; 0.9977 0.8083 0.6581; 0.9805 0.0177 0.6563; 0.0081 0.3065 0.6561; 0.0196 0.5187 0.6542; 0.5054 0.6430 0.6181; 0.4894 0.1510 0.6181; 0.5030 0.3548 0.6179; 0.5048 0.8517 0.6164; 0.0053 0.6885 0.5788; 0.0009 0.9793 0.5785; 0.9965 0.1891 0.5777; 0.9999 0.4773 0.5773; 0.5007 0.0231 0.5395; 0.5012 0.5222 0.5393; 0.5010 0.8118 0.5392; 0.4985 0.3112 0.5386; 0.0018 0.6453 0.5004; 0.0009 0.8560 0.5004; 0.9994 0.1442 0.4997; 0.9984 0.3549 0.4996; 0.5018 0.6890 0.4615; 0.4993 0.1884 0.4608; 0.4991 0.4780 0.4608; 0.4996 0.9771 0.4606; 0.0004 0.5228 0.4227; 0.0037 0.8111 0.4223; 0.9993 0.0209 0.4215; 0.9948 0.3117 0.4212; 0.4953 0.1485 0.3836; 0.4973 0.6454 0.3822; 0.5108 0.8492 0.3820; 0.4948 0.3572 0.3819; 0.9806 0.4814 0.3458; 0.9923 0.6936 0.3439; 0.0197 0.9825 0.3438; 0.0023 0.1919 0.3419; 0.4980 0.3208 0.3023; 0.4748 0.5330 0.3015"}}, "notes_on_the_results": {"doubts": ["The bare film that its change counts from lies on another cut of the crystal, so that change includes rearranging the film from one cut to the other.", "Some of its molecules are on no cation, and can turn at little cost, so its levels and the vacuum's step are those of just one of many nearly tied arrangements."]}, "run_times": ["a crystal's r²SCAN+rVV10 relaxation in VASP, with steps from PET-MAD, 2 runs (10 atoms): 616 to 629 s each on 16 vCPUs (AMD EPYC).", "a search of the faces with the learned potential PET-MAD, 10 runs (100 to 142 atoms): 331 to 1,419 s each on 16 vCPUs (AMD EPYC, Intel Xeon).", "a film's r²SCAN+rVV10 relaxation in VASP, with steps from PET-MAD, 18 runs (100 to 142 atoms): 1,727 to 3,857 s each on 32 vCPUs (AMD EPYC, Intel Xeon).", "relaxations with the learned potential PET-MAD, 6 runs (100 to 142 atoms): 40 to 92 s each on 8 vCPUs (AMD EPYC, Intel Xeon).", "a film's single points in VASP, in r²SCAN+rVV10, r²SCAN, PBEsol and the LDA, with Bader's charges by critic2, 2 runs (100 to 142 atoms): 2,784 to 7,242 s each on 32 vCPUs (AMD EPYC, Intel Xeon).", "a crystal's single points in VASP, in r²SCAN+rVV10, r²SCAN, PBEsol and the LDA, with Bader's charges by critic2 (10 atoms): 766 s on 8 vCPUs (Intel Xeon).", "a crystal's single points in VASP, in r²SCAN+rVV10, r²SCAN, PBEsol and the LDA, with Bader's charges by critic2, 2 runs (10 atoms): 281 to 400 s each on 16 vCPUs (AMD EPYC, Intel Xeon).", "an HSE06 single point in VASP, with no result as it stopped with an error: 6,637 s on 32 vCPUs (AMD EPYC).", "a film's one-shot HSE06 single point in VASP, after one in r²SCAN+rVV10 (100 atoms): 5,734 s on 32 vCPUs (AMD EPYC).", "a crystal's one-shot HSE06 single point in VASP, after one in r²SCAN+rVV10, 3 runs (10 atoms): 357 to 2,073 s each on 16 vCPUs (AMD EPYC, Intel Xeon).", "a molecule's r²SCAN+rVV10 relaxation in VASP, and its single points in the other functionals (3 atoms): 457 s on 16 vCPUs (AMD EPYC)."]}